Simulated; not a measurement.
{"formula": "CaCuZnAl", "space_group": "R3m", "property": "optical response and colour of a metal", "method": {"name": "r²SCAN", "program": "dft", "known_error": "In our tests on 21 metals, its reflectance near 633 nm missed the measured one by 4 percentage points in the median, but by 19 to 28 in copper, TiN and AuAl₂, and in an earlier test by 38 in VN."}, "notes": ["The spectrum is that of independent particles, without local fields or spin–orbit coupling. The free electrons' damping isn't calculated, but taken as 0.1 eV. The transitions between bands are smeared by 0.1 eV, and their lifetimes, which would smooth peaks and dips, are left out.", "A reflectance is a flat surface's at normal incidence, and the colour is that of its mirror reflection in daylight. They and ε are means over polarisations. The film is free-standing and has that mean ε, and the sunlight is AM1.5G. The sphere is far smaller than the wavelength, and a value for a range is a mean over photon energy.", "r²SCAN puts the filled d bands of Cu too high, so any transitions from them begin too low, in a true metal by some tenths of an eV.", "The lowest plasmon is taken as the first energy at which ε₁ rises through zero with an ε₂ under 2, or under 5 if that zero is sharp. The strongest peak of energy loss can lie far higher. Over 8 eV ε₁ often grazes zero, so the plasmon can be many eV wide, and another zero could have counted. Its energy hasn't been tested against measurement."], "values": {"unscreened_plasma_energy_of_free_electrons_eV": 5.66, "least_unscreened_plasma_energy_over_polarisations_eV": 3.77, "polarisation_of_plasmon_and_onset": "across c", "lowest_plasmon_eV": 11.7, "interband_onset_eV": null, "reflectance_percent": {"450 nm": 48, "550 nm": 48, "633 nm": 62, "650 nm": 64}, "permittivity_at_633_nm": {"ε1": -7.7, "ε2": 8.8}, "interband_ε2": {"0.5 eV": 52, "0.75 eV": 20, "1 eV": 23, "1.25 eV": 17, "1.5 eV": 13, "2 eV": 8.0, "3 eV": 6.2, "5 eV": 5.8}, "plasmonic_quality_−ε1/ε2_at_633_nm": 0.87, "colour_CIELAB": {"L*": 77, "a*": 6, "b*": 4, "C*": 8}, "sunlight_absorbed_by_an_opaque_piece_percent": 35, "daylight_through_a_10_nm_film_percent": 43, "width_of_hyperbolic_range_eV": 0.0, "absorption_of_a_small_sphere_in_water_um2_per_um3": {"400 to 700 nm": 29, "700 to 1350 nm": 5.9}, "mean_interband_ε2_from_800_to_2500_nm": 22}, "structure": {"cell": {"a": 4.258, "c": 15.322}, "sites": [["Ca", "3a", 0, 0, 0], ["Cu", "3a", 0, 0, 0.1904], ["Zn", "3a", 0, 0, 0.8021], ["Al", "3a", 0, 0, 0.5153]], "relaxed_in": "r²SCAN", "starting_structure": "a calculated one from the Alexandria database"}, "ground_state": {"method": "r²SCAN", "program": "dft", "energy_above_hull_meV_per_atom": 45, "magnetic_order": "none"}, "notes_on_the_results": {"notes": ["The free electrons' plasma energy is 5.66 eV (6.4 across c and 3.8 along c). The plasmon is given for light polarised across c, where the crystal conducts best. With the transitions between bands, the lowest plasmon lies at 11.70 eV, where that polarisation's ε₁ rises through zero and ε₂, with the free electrons' part, is 0.56.", "Up to 8 eV, the mean ε₂ of the transitions between bands has a local peak of 8.7 at 3.6 eV. For light polarised across c, the ε₂ of the transitions between bands is already over 1 at 0.3 eV, the lowest energy that is looked at, so no onset is given. A clear window, in which it stays under 1 just above the plasmon, is looked for only where the plasmon lies under 5 eV.", "At 633 nm, by axis, ε is −9.7 + 9.4i across c and −3.6 + 7.6i along c. Depending on the polarisation, it reflects 68% across c and 50% along c, a contrast of 18 points.", "Between 0.5 and 5 eV, a small sphere of it in water absorbs with its most prominent peak at 2.96 eV, where its cross-section for each volume is 43 μm² per μm³ and ε is −2.9 + 6.4i for the polarisation that absorbs most. By 5 eV that cross-section has risen further, to 92. The sphere's plasmon needs ε₁ near −3.5 and a small ε₂.", "From 2.44 eV to 4.89 eV, ε₁ is negative for one polarisation and positive for another. But to count as hyperbolic it has to be larger in size than ε₂ in both, and no such range is 0.05 eV wide. Within that stretch it comes nearest at 3.96 eV, where ε is −4.4 + 8.1i across c and 2.2 + 6.5i along c."]}, "run_times": {"this_property": ["r²SCAN single point with independent-particle optics (4 atoms, 700 k-points, 175-point k-mesh for the optics, 52 bands, k·p interpolation between the k-points): 33 s on 4 vCPUs (AMD EPYC)."]}}